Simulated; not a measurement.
{"formula": "Hf2RhGe2", "space_group": "C2/m", "property": "electric field gradients and quadrupole couplings", "method": {"name": "r²SCAN", "program": "dft", "known_error": "In our tests on 74 crystals, 83 quadrupole couplings of various elements lay typically 10% from the measured ones, and within 25% four times in five, though small ones can be far off."}, "notes": ["The gradients are for atoms at rest. Vzz is the tensor's principal value of largest size. A coupling is the size of eQVzz/h, for the isotope's tabulated quadrupole moment Q (Stone, IAEA, INDC(NDS)-0833, 2021). A site's number counts its element's sites in the structure's order.", "Spin–orbit coupling is left out, which can move the gradients at and beside Hf. In our tests it moved some heavy elements' by next to nothing, and Bi's in Bi₂Se₃ by over half."], "caution": "Some of these results are doubtful; see the notes after them.", "structure": {"cell": {"a": 10.1, "b": 4.028, "c": 9.563, "beta": 117.53}, "sites": [["Hf", "4i", 0.0054, 0, 0.1797], ["Hf", "4i", 0.1836, 0, 0.6032], ["Rh", "4i", 0.2826, 0, 0.1431], ["Ge", "4i", 0.3629, 0, 0.9304], ["Ge", "4i", 0.4683, 0, 0.6175]], "relaxed_in": "r²SCAN", "starting_structure": "a calculated one from the Alexandria database"}, "values": {"sites": {"Hf1": {"Vzz_1e21_V_per_m2": -8.24, "asymmetry": 0.16, "isotope": "177Hf", "quadrupole_coupling_size_MHz": 671, "highest_NQR_line_MHz": 143}, "Hf2": {"Vzz_1e21_V_per_m2": -11.0, "asymmetry": 0.48, "isotope": "177Hf", "quadrupole_coupling_size_MHz": 894, "highest_NQR_line_MHz": 187}, "Rh": {"Vzz_1e21_V_per_m2": 5.06, "asymmetry": 0.15}, "Ge1": {"Vzz_1e21_V_per_m2": -5.69, "asymmetry": 0.77, "Vzz_axis": "along b", "isotope": "73Ge", "quadrupole_coupling_size_MHz": 27.0, "highest_NQR_line_MHz": 4.27}, "Ge2": {"Vzz_1e21_V_per_m2": 7.56, "asymmetry": 0.27, "Vzz_axis": "towards a neighbouring Ge", "isotope": "73Ge", "quadrupole_coupling_size_MHz": 35.8, "highest_NQR_line_MHz": 5.93}}}, "ground_state": {"method": "r²SCAN", "program": "dft", "energy_above_hull_meV_per_atom": 35, "magnetic_order": "none"}, "notes_on_the_results": {"notes": ["By Löwdin's projections, Ge1's p orbital along the axis of Vzz holds 1.08 electrons, and the two across it 0.99 each on average; Ge2's p orbital along the axis of Vzz holds 0.93 electrons, and the two across it 1.09 each on average. These counts move charge from anions to cations, so they compare only between sites with like neighbours, and to about 0.03 electron. In our tests an imbalance of under 0.2 electron followed the gradient poorly.", "At Hf1, Hf2 and Rh, a coarser mesh of k-points may change the gradient by up to a quarter, or by 0.04 × 10²¹ V/m² where it is small."]}, "run_times": {"this_property": ["r²SCAN single point with electric field gradients, 2 runs (10 atoms): 23 s (2,240 k-points) and 40 s (1,080 k-points) on 16 vCPUs.", "r²SCAN single point (10 atoms, 540 k-points): 13 s on 16 vCPUs (AMD EPYC).", "Together these used 20 vCPU-minutes."]}}